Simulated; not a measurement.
{"formula": "Pb3SnTe4", "space_group": "Pmn2_1", "property": "surface energy and band edges", "of": {"face": "(0 1 0)", "termination": "Te, with Sn at 0.36 Å beneath it as cut"}, "method": {"name": "r²SCAN+rVV10 on a slab, with HSE06 for the band edges that are marked so", "program": "dft", "known_error": "In our tests on ten faces, ionisation energies were on average 0.4 eV off in HSE06 and 0.8 in r²SCAN, and up to 1.1 and 1.7 too low (MgO), and seven faces' affinities 0.3 and 0.4 eV off on average, and up to 0.9 and 1.2; the surface energy is untested."}, "notes": ["The cut breaks 3.4 Pb–Te (3.30 Å) bonds per nm², besides 3.4 Sn–Te (3.64 Å) contacts, for the two new faces together.", "The slab is bare and stoichiometric. A learned potential (PET-OMat) chose its cut and starting positions, from which r²SCAN+rVV10 relaxed it, with its middle held. A reconstruction may have been missed.", "The remaining notes are on the crystal's structure and ground state.", "The ground state's two gaps alone don't show whether spin–orbit coupling has inverted the bands.", "Without spin–orbit coupling, the gap in r²SCAN+rVV10 of a compound of Pb, Bi or Po can be far wider than the real one, as it is in PbTe and Bi₂Te₃.", "With spin–orbit coupling a gap in r²SCAN+rVV10 is usually too narrow, unless the bands are inverted, so it needn't be nearer the real one than the gap without."], "caution": "Some of these results are doubtful; see the notes after them.", "structure": {"cell": {"a": 8.939, "b": 10.896, "c": 6.515}, "sites": [["Pb", "2a", 0, 0.1804, 0], ["Pb", "4b", 0.2262, 0.6602, 0.0023], ["Sn", "2a", 0, 0.8448, 0.514], ["Te", "2a", 0, 0.1789, 0.4941], ["Te", "2a", 0, 0.8781, 0.9784], ["Te", "4b", 0.2256, 0.6465, 0.493]], "relaxed_in": "r²SCAN+rVV10", "starting_structure": "a calculated one from the Alexandria database", "slab": {"atoms": 32, "thickness_A": 21.8, "surface_cell": {"a": 6.51, "b": 8.94, "gamma": 90.0}}}, "values": {"surface_energy_J_per_m2": null, "ionisation_energy_eV": 4.59, "electron_affinity_eV": 3.74, "ionisation_energy_hse06_eV": 4.64, "electron_affinity_hse06_eV": 3.52, "gap_at_face_eV": 0.85, "tensile_surface_stress_averaged_over_directions_N_per_m": 0.1, "outer_atoms_move_out_from_slab_middle_A": {"Te": -0.1}}, "ground_state": {"method": "r²SCAN+rVV10", "program": "dft", "energy_above_hull_meV_per_atom": 155, "magnetic_order": "none"}, "notes_on_the_results": {"notes": ["Relaxed in a learned potential, the crystal would itself distort in this face's cell. That may have lowered the surface energy by up to 0.03 J/m², so it isn't given as a value. The slab's free planes may have distorted too, so its other values are less sure.", "The values leave out spin–orbit coupling, which takes the crystal's gap from 0.85 to 0.58 eV, and can move both band edges. If it inverts the bands, the real face may have states that cross the gap.", "Another cut of this face, which the learned potential puts about as low or lower, wasn't calculated to the end or failed a check.", "The remaining notes are on the crystal's structure and ground state.", "Another structure of this formula, one from the Materials Project in space group P4/mmm, lies 151 meV per atom below the crystal."]}, "run_times": {"this_property": ["The learned potential PET-OMat, first guess at the structure, which DFT may not use (16 atoms): 14 s on 4 vCPUs (AMD EPYC).", "The learned potential PET-OMat, screening and relaxations of candidate slabs, 4 runs (at most 128 atoms): from 30 s (1 face) to 3.3 min (14 faces) on 16 vCPUs, summing to 5.7 min.", "r²SCAN+rVV10 relaxation in a fixed cell, 9 runs (cell with vacuum): from 23 s (16 atoms, 12 k-points, 5 steps) to 4.3 min (48 atoms, 12 k-points, 10 steps) on 16 vCPUs (AMD EPYC), summing to 16 min.", "r²SCAN+rVV10 single point, 5 runs (16 atoms): from 24 s (6 k-points, cell with vacuum) to 43 s (50 k-points) on 4 vCPUs (AMD EPYC), summing to 2.9 min.", "r²SCAN+rVV10 single point, 13 runs: from 15 s (16 atoms, 60 k-points) to 82 s (48 atoms, 15 k-points, cell with vacuum) on 16 vCPUs (AMD EPYC), summing to 8.9 min.", "r²SCAN+rVV10 single point with band energies, 4 runs (cell with vacuum): from 50 s (32 atoms, 20 k-points, bands at 16 k-points) to 2.4 min (48 atoms, 15 k-points, bands at 17 k-points) on 16 vCPUs (AMD EPYC), summing to 6.4 min.", "r²SCAN+rVV10 single point with band energies, 2 runs (16 atoms, bands at 1 k-point): 24 s (32 k-points) and 26 s (36 k-points) on 4 vCPUs (AMD EPYC).", "HSE06 single point with band energies (16 atoms, 36 k-points, bands at 7 k-points): 58 s on 32 vCPUs (AMD EPYC).", "HSE06 single point, 2 runs (16 atoms, 6 k-points, cell with vacuum): 38 to 45 s each on 16 vCPUs (AMD EPYC).", "Together these used 11 vCPU-hours.", "These runs were for 7 cuts of its faces together."]}}